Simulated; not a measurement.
{"formula": "Ag4PdF7", "space_group": "P1", "property": "refractive index and optical absorption", "method": {"name": "r²SCAN by independent particles, moved to HSE06's gap, without excitons, local fields, phonons or spin–orbit coupling", "program": "dft", "known_error": "We have no test on magnets, and in our tests on 54 other crystals with direct gaps over 1.2 eV, it missed the refractive index measured below the gap by 3% on average."}, "notes": ["The onsets share the error of HSE06's gap. In our one test on a magnet of a 4d or 5d metal HSE06's gap was about 2 eV wider than the measured one, and in 44 magnetic insulators of 3d metals it missed by 0.7 eV on average.", "Coordinates of k are in the reciprocal axes of the conventional cell.", "The remaining notes are on the crystal's structure and ground state.", "r²SCAN can choose the wrong magnetic order, or give one to a crystal that really has none."], "caution": "Some of these results are doubtful; see the notes after them.", "values": {"refractive_index_at_long_wavelengths": 2.28, "electronic_permittivity": 5.3, "refractive_index_at_589_nm": 1.69, "refractive_index_at_589_nm_by_polarisation": {"at 37° from c": 2.04, "at 47° from b": 1.38, "at 36° from a": 1.67}, "birefringence_at_long_wavelengths": 0.783, "birefringence_at_589_nm": 0.66, "abbe_number": null, "onset_of_direct_absorption_at_1_per_μm_eV": 1.47, "onset_above_band_gap_eV": 0.07, "onset_of_direct_absorption_at_10_per_μm_eV": 1.51, "direct_absorption_at_589_nm_per_μm": 26, "efficiency_of_an_ideal_solar_cell_0.5_μm_thick_by_direct_absorption_percent": 30.5}, "structure": {"cell": {"a": 3.258, "b": 5.767, "c": 9.693, "alpha": 72.96, "beta": 81.81, "gamma": 83.55}, "sites": [["Ag", "1a", 0, 0, 0], ["Ag", "1a", 0.0721, 0.5686, 0.8119], ["Ag", "1a", 0.3186, 0.8503, 0.3872], ["Ag", "1a", 0.6452, 0.4347, 0.184], ["Pd", "1a", 0.6856, 0.211, 0.6048], ["F", "1a", 0.1483, 0.4775, 0.5658], ["F", "1a", 0.2242, 0.9471, 0.6417], ["F", "1a", 0.3614, 0.1584, 0.1388], ["F", "1a", 0.5274, 0.678, 0.9733], ["F", "1a", 0.5933, 0.2394, 0.8202], ["F", "1a", 0.7556, 0.1856, 0.3901], ["F", "1a", 0.9366, 0.6956, 0.2447]], "relaxed_in": "r²SCAN", "starting_structure": "a calculated one from the Alexandria database"}, "ground_state": {"method": "r²SCAN", "program": "dft", "energy_above_hull_meV_per_atom": 33, "magnetic_order": "ferrimagnetic", "kind_of_order_is_decided_in_this_method": false}, "notes_on_the_results": {"notes": ["Every transition is moved up by 0.93 eV, which makes the least direct gap 1.47 eV, as in HSE06. The band gap in HSE06 is 1.39 eV, and without phonons nothing is absorbed between the two.", "The transition across r²SCAN's least direct gap, at the zone-boundary point k = (0.5, 0.5, 0.5), is weak: its Kane energy 2|p|²/m is 0.11 eV, as a mean over polarisations. No transition at that point up to 3.0 eV higher has a mean Kane energy of 1 eV. But absorption is strong just above that gap, so the transition across the least direct gap doesn't describe the edge.", "The polarisations' onsets lie close together: their spread, from where one reaches 1 per μm to where all do, is 0.08 eV.", "Up to 8 eV, the mean ε₂, smoothed by 0.1 eV, has peaks of 8.8 at 1.6 eV, 1.3 at 3.3 eV and 2.5 at 6.6 eV.", "Light of 589 nm lies above the direct gap, so the index there is the real part of a complex one, which we haven't tested and which can change fast with the wavelength. The mean index doesn't rise from 656 nm to 486, where it is 2.03 and 1.26, so it has no Abbe number.", "The mean indices, the absorption, its onsets and the efficiency are from n and k averaged over the three principal polarisations, whose permittivities are the eigenvalues of the complex tensor. The electronic permittivity is the mean of those eigenvalues in the static limit, and so needn't be the mean index squared. At 589 nm the three polarisations have indices of 1.38, 1.66 and 2.05, and coefficients 4πk/λ of 15, 3.1 and 61 per μm. Where the polarisations differ much, a real film or powder can be far from their mean, depending on its grains' size and orientation. Strong transitions at lower photon energies push at least one polarisation's ε₁ near or below zero there. Local fields and those transitions' lifetimes would move and weaken that resonance, so the values at this wavelength are only rough.", "Sunlight (AM1.5G) offers 33.1 mA/cm² above the band gap of 1.39 eV, of which a film 500 nm thick on a mirror, with no reflection at its front, absorbs 30.2 by direct transitions. With only the radiative loss of a perfect absorber with that gap, a film's efficiency would be 30.5%. That is as uncertain as the absorption near the edge.", "The shift exceeds the gap that it corrects, so the strength of the absorption near the edge is uncertain. Where that absorption is strong, the index is uncertain too, even at long wavelengths. In a magnet one shift for all transitions is crude, and those within an ion's own shell, which colour many such crystals, are missing.", "The remaining notes are on the crystal's structure and ground state.", "The crystal's relaxation began in space group Cm with 12 atoms in the primitive cell, and didn't keep that symmetry.", "The magnetic order is undecided, since the lowest states are too close to rank with confidence.", "The gap depends on the order: in r²SCAN and on the same k-points, another state, with opposed spins and no net moment, has a gap that is 0.12 eV wider.", "Without a U, the gap in r²SCAN of a compound with moments on an open d shell can be several times too narrow."]}, "run_times": {"this_property": ["HSE06 single point with band energies (12 atoms, 48 k-points, bands at 6 k-points, spin-polarised): 49 s on 16 vCPUs (AMD EPYC).", "r²SCAN single point with independent-particle optics (12 atoms, 240 k-points, 114 bands, k·p interpolation between the k-points, spin-polarised): 91 s on 16 vCPUs (AMD EPYC).", "r²SCAN single point with independent-particle optics (12 atoms, 240 k-points, 1 k-point for the optics, 22 empty bands, spin-polarised): 1.7 min on 16 vCPUs (AMD EPYC).", "Together these used 64 vCPU-minutes."]}}